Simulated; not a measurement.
{"formula": "Ag2CdSnSe2S2", "space_group": "Fmm2", "property": "Pockels effect", "method": {"name": "r²SCAN perturbation theory for χ⁽²⁾, the Raman tensors and the Born charges, and r²SCAN+rVV10 finite displacements for the vibrations at Γ, in a clamped cell at 0 K and at low optical frequency", "program": "The DFT code, with our own scripts for combining those by Veithen, Gonze and Ghosez's formula", "known_error": "The error of these figures isn't known, since our tests against measurement counted no such run."}, "notes": ["Where a cation has a lone pair, as Pb, Bi and Sn can, r²SCAN can greatly overstate the polar distortion, as it did in PbTiO₃ and Sn₂P₂S₆.", "The values leave out spin–orbit coupling.", "The remaining notes are on the crystal's structure and ground state.", "The ground state's two gaps alone don't show whether spin–orbit coupling has inverted the bands.", "r²SCAN+rVV10 puts Cu's and Ag's filled d levels too high, so such a compound's gap is typically 0.6 to 1.1 eV too narrow, and can close."], "caution": "Some of these results are doubtful; see the notes after them.", "structure": {"cell": {"a": 8.147, "b": 8.372, "c": 12.096}, "sites": [["Ag", "8b", 0.25, 0.25, 0], ["Cd", "4a", 0, 0, 0.2307], ["Sn", "4a", 0, 0, 0.7364], ["Se", "8c", 0, 0.2445, 0.8604], ["S", "8d", 0.2376, 0, 0.6143]], "relaxed_in": "r²SCAN+rVV10", "starting_structure": "a calculated one from the Open Quantum Materials Database"}, "values": {"largest_r_pm_per_V": null, "largest_n3r_pm_per_V": null, "largest_n3r_over_the_permittivity_along_the_field_pm_per_V": null}, "ground_state": {"method": "r²SCAN+rVV10", "program": "dft", "energy_above_hull_meV_per_atom": 24, "magnetic_order": "none"}, "notes_on_the_results": {"notes": ["This run failed a check, so its figures are only in these notes, as calculated, and aren't given as values. In r²SCAN+rVV10 the least direct gap is only 0.31 eV, which is too small for us to rely on a response of third order.", "The electrons' response keeps r²SCAN's own gap, which is about 0.3 eV on its k-mesh, though a mesh can miss the band edges. The cell is clamped, as above its acoustic resonances, so the part that a piezoelectric strain adds is left out.", "r in pm/V, with its electrons' and its ions' parts in brackets, and x, y and z along a, b and c: r₅₁ = +6.07 (+0.81, +5.26), r₁₃ = +5.09 (+0.82, +4.28), r₂₃ = −4.74 (−3.10, −1.65), r₄₂ = −4.21 (−3.11, −1.10), r₃₃ = −1.19 (−0.78, −0.41), and symmetry gives the rest.", "The largest coefficient for any polarisation of the light and direction of the field is 6.48 pm/V, for light polarised at θ = 52° from z and φ = 0° from x, and a field at θ = 66° from z and φ = 0° from x. The clamped permittivity along that field is 11.4.", "Of that coefficient, taken as positive, the electrons give +0.80 pm/V and the ions +5.68. The ions' largest parts come from the vibrations at 21 cm⁻¹ (+1.67 pm/V, with its kinetic energy 37% on Ag, 33% on Cd and 13% on Sn), 139 cm⁻¹ (+1.64 pm/V, with 48% on Se, 23% on Ag and 20% on Sn) and 126 cm⁻¹ (+1.19 pm/V, with 35% on Ag, 27% on Cd, 20% on Se and 15% on Sn). An error of 0.06 eV/Å² in the force constants could change the largest r by up to about 0.75 pm/V.", "The electrons' refractive index n at low frequency is 2.833 for light polarised along a, 2.859 along b and 2.851 along c. A field E changes the refractive index n by −n³rE/2.", "The product n³r reaches 148 pm/V, for about the same light and field as r.", "The ratio of n³r to the clamped permittivity along the field reaches 13.1 pm/V, for light polarised at θ = 54° from z and φ = 0° from x, and a field at θ = 56° from z and φ = 0° from x. There n is 2.839, the clamped permittivity is 11.2, and r is 6.42 pm/V, of which the electrons give +0.79 pm/V and the ions +5.63. The ions' largest parts come from the vibrations at 21 cm⁻¹ (+1.49 pm/V, with its kinetic energy 37% on Ag, 33% on Cd and 13% on Sn) and 139 cm⁻¹ (+1.46 pm/V, with 48% on Se, 23% on Ag and 20% on Sn). An error of 0.06 eV/Å² in the force constants could change the r in the largest n³r over the permittivity by up to about 0.68 pm/V."]}, "run_times": {"this_property": ["r²SCAN DFPT Raman tensors and χ⁽²⁾ with their ground state (8 atoms, 4×4×4 k-mesh, 7×7×7 k-mesh for the density and further k-points of its own for the field's response): 13 min on 16 vCPUs (AMD EPYC).", "r²SCAN+rVV10 finite-difference Γ-point phonons with their ground state (8 atoms, 180 k-points): 1.9 min on 16 vCPUs (AMD EPYC).", "r²SCAN DFPT permittivity and Born charges with their ground state (8 atoms, 180 k-points, 180-point k-mesh for the density and further k-points of its own for the field's response): 62 s on 16 vCPUs (AMD EPYC).", "Together these used 4.2 vCPU-hours."]}}